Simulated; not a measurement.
{"formula": "MoMn2B4", "space_group": "Immm", "property": "surface energy and work function", "of": {"face": "(1 1 2)", "termination": "B, with MnB at 0.15 Å beneath it as cut"}, "method": {"name": "r²SCAN on a slab", "program": "dft", "known_error": "In our r²SCAN tests on four faces of Fe and Ni, work functions were 0.25 to 1.0 eV too low, and Fe's mean surface energy matched measurement; other magnets' are untested."}, "notes": ["The slab was started in the crystal's magnetic order, and no other was tried at the face.", "The surface stress is rough: in our test on one face of a metal, it went from 0.8 to 1.9 N/m with the mesh and the thickness.", "The moments are sizes, for each element's outermost atoms, however deep those lie. Each is within a sphere whose radius is about 0.4 of its atom's shortest bond, so a change in that bond at the face changes the value by that alone.", "The slab is bare and stoichiometric. A learned potential (PET-OMat) chose its cut and starting positions, from which r²SCAN relaxed it. A reconstruction may have been missed, and no other thickness was tried.", "The remaining notes are on the crystal's structure and ground state.", "r²SCAN can give a metal moments that are too large, or that the real one lacks, and can choose the wrong order."], "values": {"surface_energy_J_per_m2": 1.98, "work_function_eV": 4.75, "tensile_surface_stress_averaged_over_directions_N_per_m": 3.9, "outer_atoms_move_out_from_slab_middle_A": {"B": -0.08}, "moment_within_spheres_of_topmost_atoms_μB": {"Mn": 2.91}, "their_moment_within_spheres_in_the_crystal_μB": {"Mn": 2.21}}, "structure": {"cell": {"a": 3.006, "b": 3.084, "c": 12.892}, "sites": [["Mo", "2a", 0, 0, 0], ["Mn", "4j", 0.5, 0, 0.1867], ["B", "4i", 0, 0, 0.4288], ["B", "4j", 0.5, 0, 0.3542]], "relaxed_in": "r²SCAN", "starting_structure": "a calculated one from the Materials Project", "slab": {"atoms": 35, "thickness_A": 10.2, "surface_cell": {"a": 4.31, "b": 6.8, "gamma": 90.5}}}, "ground_state": {"method": "r²SCAN", "program": "dft", "energy_above_hull_meV_per_atom": 12, "magnetic_order": "ferromagnetic"}, "notes_on_the_results": {"notes": ["The cut breaks 20.5 Mn–B (2.14 to 2.22 Å), 20.5 Mo–B (2.34 to 2.43 Å), 13.7 Mn–Mn (2.70 to 3.01 Å), 6.8 B–B (1.78 Å), 6.8 Mo–Mn (2.84 Å) and 6.8 Mo–Mo (3.01 to 3.08 Å) bonds per nm², for the two new faces together."]}, "run_times": {"this_property": ["The learned potential PET-OMat, first guess at the structure, which DFT may not use (7 atoms): 10 s on 4 vCPUs (Intel Xeon).", "The learned potential PET-OMat, screening and relaxations of candidate slabs, 3 runs (at most 96 atoms): from 41 s (1 face) to 2.1 min (14 faces) on 16 vCPUs, summing to 3.5 min.", "r²SCAN relaxation in a fixed cell (35 atoms, 54 k-points, spin-polarised, cell with vacuum, 6 steps): 5 s on one H100 GPU.", "r²SCAN relaxation in a fixed cell, 3 runs (spin-polarised, cell with vacuum): from 13 s (14 atoms, 144 k-points, 5 steps) to 2.3 min (28 atoms, 72 k-points, 6 steps) on 16 vCPUs (AMD EPYC), summing to 4.2 min.", "r²SCAN single point, 6 runs (spin-polarised): from 24 s (7 atoms, 3,564 k-points) to 2.0 min (56 atoms, 90 k-points, cell with vacuum) on 16 vCPUs (AMD EPYC), summing to 7.1 min.", "r²SCAN single point, 2 runs (spin-polarised): 2.2 min (14 atoms, 324 k-points, cell with vacuum) and 3.5 min (7 atoms, 3,328 k-points) on 4 vCPUs (Intel Xeon).", "Together these used 4.3 vCPU-hours and 5 s of an H100.", "These runs were for 4 cuts of its faces together."]}}